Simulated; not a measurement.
{"formula": "Pd3Cu", "space_group": "P6_3/mmc", "property": "magnetic moments under pressure", "method": {"name": "r²SCAN, from cells of slightly less and more volume with the shape and atoms relaxed, at 0 K", "program": "dft", "known_error": "In our tests of r²SCAN on three strongly magnetic metals, the net moment's fall with pressure was within 12% of the measured one in two of them, but three times too small in YFe₂, and in 29 crystals whose d ln m/d ln V was 1 or more, another meta-GGA found no magnetic order in half, and typically differed by a factor of two in the rest."}, "caution": "Some of these results are doubtful; see the notes after them.", "values": {"log_moment_slope_with_log_volume": null, "hydrostatic_bulk_modulus_GPa": 174}, "structure": {"cell": {"a": 5.399, "c": 4.487}, "sites": [["Pd", "6h", 0.8317, 0.6634, 0.25], ["Cu", "2c", "1/3", "2/3", 0.25]], "relaxed_in": "r²SCAN", "starting_structure": "a calculated one from the Alexandria database"}, "ground_state": {"method": "r²SCAN", "program": "dft", "energy_above_hull_meV_per_atom": 20, "magnetic_order": "ferromagnetic", "kind_of_order_is_decided_in_this_method": false}, "notes_on_the_results": {"notes": ["With 2% less and more volume (steps of 0.02 in ln V), and the shape and atoms relaxed, in the same magnetic order, the pressure changes by +3.68 and −3.29 GPa, which is a bulk modulus of 174 GPa. Each 1% of volume changes a by 0.36% and c by 0.29%.", "The moments are lost when squeezed, so no slope is given. From the squeezed cell to the stretched one, the integral of the spin density's size is 0.000, 0.108 and 0.162 μB per atom.", "Its elastic constants didn't settle whether the structure is mechanically stable, and these results are for it with its symmetry kept.", "The remaining notes are on the crystal's structure and ground state.", "Another structure of this formula, one built by analogy with a form of Pd₃Au, in space group Pm-3m, lies 19 meV per atom below the crystal.", "The magnetic order is undecided, since the lowest states are too close to rank with confidence. DFT often gives a metal weak moments that the real one lacks, so this one's may not be real."]}, "run_times": {"this_property": ["r²SCAN relaxation in a fixed cell, 10 runs (8 atoms, 891 k-points, spin-polarised): from 9 s (2 steps) to 37 s (3 steps) on 16 vCPUs, summing to 3.2 min."]}}